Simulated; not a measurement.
{"subject": "A step of wet etching: the Zr–O bond of ZrF₃–OSi(OH)₃, attacked in water by HF₂⁻, with 3 further water molecules", "context": "The cluster is a free molecule that stands for one site of a silicate of Zr, with no lattice to hold it. A metal starts with at most four neighbours here, fewer than it has in many solids, and so may react far more easily than its film. Its levels include its uptake of water, which is taken to be fast, so they aren't like for like with a nonmetal's. It can take up only the case's own few waters, which it shares with any second metal, so it may still have too few. The etchant is met in buffered and dilute HF. Clusters and etchants are crossed systematically, so this needn't be a workable etch, and one step's rate isn't a film's etch rate.", "cluster_smiles": "O[Si](O)(O)[O:2][Zr:1]([F])([F])[F]", "etchant_smiles": "[F-:3].F", "numbered_atoms": "1 is the centre, 2 leaves it, and 3 or an atom like it attacks. Protons on N, O, S and halogens are free to move, so the names are of the starting forms.", "total_charge": -1, "method": {"search": "A learned potential (OrbMol-v2), with a correction for the solvent that we fitted to DFT, searched at random for the complexes, intermediates and saddles, with protons passing directly or by way of the other molecules. It kept only paths on which the named etchant breaks the named bond, though a water may bind the centre too, and which leave the cluster's other bonds whole. So an attack by another of the molecules, on another bond or on a capping group may be faster. It also left out structures with a further bridge to a metal, which can be much lower. Most of that search ran on a quicker network that we taught to copy the potential, which then refined the lowest. A second search tried more of the waters on each metal, and other ways of sharing them and their protons, at the minima and saddles of the likelier paths, and a third did so again at those that then seemed to decide the barrier. DFT converged those that seemed clearly lower, and ωB97M-V chose among them. B3LYP-D4 binds each of a metal's ligands about 10 kJ/mol more weakly than ωB97M-V. That, and its liking for H₃O⁺, were then allowed for in choosing those forms, the paths and the side wells. All structures are closed shells, so no path by way of radicals, or of the solid's own electrons and holes, was searched.", "structures_and_vibrations": "B3LYP-D4 in PySCF, in a C-PCM continuum of water with SMD's radii (but at least 2 Å for metals), then converged the lowest candidates, followed each saddle downhill to both its ends by relaxations in short steps, and gave the vibrations, by differences of its forces. Its basis is def2-SVP on H to F, and def2-TZVP on heavier atoms without the main groups' f functions, with diffuse functions on N, chalcogens and halogens. Every structure, vibration and energy here is from DFT or beyond. ", "energies": "Final energies are single points by PySCF, in the def2-TZVPD basis with density fitting, in SMD's continuum of water at 25 °C, with SMD18's radii for Br and I and at least 2 Å for each metal. Elements past Kr have def2's scalar-relativistic core potentials, and there is no other relativity, no spin–orbit coupling and no counterpoise correction. The second continuum is C-PCM, with 1.2 times the van der Waals radii (1.32 Å for H, and at least 2.4 Å for metals) and no surface tensions. The values in a vacuum are on the same structures. There most ions with two or more negative charges don't bind their last electrons, which only the basis holds in. CCSD(T) is a composite estimate of its basis limit in a vacuum, with ωB97M-V's solvation energy added: Hartree–Fock in quadruple zeta, MP2's correlation extrapolated from triple and quadruple zeta (both by PySCF), and Psi4's DLPNO-CCSD(T) less its local MP2 in triple zeta, with its normal cut-offs, but for a tight one on pairs and looser ones on triples. The bases are jun-cc-pV(n+d)Z for H, B to F and Al to Cl, cc-pwCVnZ for the d block, and aug-cc-pwCVnZ less its highest diffuse shell for the heavier p block, with core potentials from Cu on. The d block's outer cores and the heavier p block's d shells are correlated, and other cores are frozen. On 14 small reactions of ours, the local approximation was 0.014 eV (0.6% of their mean size) from canonical CCSD(T) on average, and at most 0.04 eV (3%), and bound every complex a little too weakly. ωB97M-V was repeated in def2-QZVPPD, as a check of the basis. Psi4 repeated ωB97M-V as a second code, with PCMSolver's IEF-PCM on the same spheres, in the median of five tilings. It began from PySCF's orbitals in a small basis, and took from PySCF SMD's surface tensions and any core potentials' integrals.", "charges_and_bond_orders": "Charges, Wiberg's bond orders (both in intrinsic atomic orbitals) and frontier levels are ωB97M-V's in SMD. Atoms are numbered by their lines in that point's own structure, and angles are in degrees.", "free_energies": "A free energy adds to each method's energy the zero-point and thermal terms of a rigid rotor and harmonic oscillator, with Grimme's free-rotor entropy for soft modes, at 1 mol/L. Each state is the lowest arrangement that was found for it, with no symmetry number or entropy of conformers, so values are for one bond. Changes of conformer and of hydrogen bonds, the moves of protons away from an intermediate's centre or within the reactants' and products' complexes, and a metal's uptake of water are all taken to be fast.", "barriers_and_rates": "The barrier is the largest rise in free energy along the path, from the separate reactants, their complex, or any intermediate that is reached before that rise's top. B3LYP-D4, with estimated thermal terms, judges which minima off the path are so reached. But where such a minimum seemed deep enough to raise the barrier, and its way in lay within about 30 kJ/mol of that top, ωB97M-V at 25 °C settles it for all methods. Every method's barrier is along the path that is lowest by ωB97M-V, which needn't be its own lowest. Rates are Eyring's, with no tunnelling or recrossing. The continuum is that of pure water at 25 °C at every temperature, which is a rough stand-in for a hot or concentrated bath, and its own entropy is counted in the energy. Bringing molecules together costs a gas's entropy here, so a barrier from the separate reactants probably grows too fast with temperature, by roughly 15 kJ/mol in 100 K, and these rates give no reliable activation energy."}, "known_errors": "These calculations missed their check against measurements, in every method. On 31 measured rates of molecules in water, ωB97M-V's barriers are 13 kJ/mol (17%) off on average, which is over a hundredfold in rate. It orders 49 of 53 clearly different pairs of molecules' rates rightly, but its differences are about as far off as the measured ones are large. Against 19 etch rates of Si, Ge and their compounds, each taken as one site's barrier, it's 27 kJ/mol (30%) off, and orders only 16 of 21 clear pairs rightly, so it doesn't predict selectivities. Its 22 activation energies are 30 kJ/mol (51%) too low on average. No molecule tested an oxidation, fluoride's attack on Si, or any bond of Si or Ge but Si–O, and nothing tested HfO₂, ZrO₂, a low-k film or any III–V compound but AlN. For metals, ωB97M-V's barriers are 15 kJ/mol (29%) too low on average for eight exchanges on dissolved Al and Ga. Against nine etch rates of metals' oxides they are 44 (54%) too low, and order only 8 of 14 clear pairs rightly. In our own tests, three new searches in place of the one, with an earlier and less thorough way of following them up, moved 102 barriers by 4 kJ/mol (6%) on average, 13 of them by over 10, and by at most 26. Converging and vibrating the structures again in a triple-zeta basis on every atom moved 21 smaller cases' barriers by 1.2 kJ/mol (1.4%) on average, and by at most 4. The forces leave out the grid's response. Adding it, on a finer grid, moved 34 structures' free energies by 0.3 kJ/mol on average (0.4% of a typical barrier), and by at most 3.", "separate_reactants": {"about": "The zero of every level is the cluster alone at 1 mol/L, and the etchant together with its waters at 1 mol/L, each in the continuum. Its metal has taken up no more water there, so the other levels include any that it then binds. The etchant's waters are arranged as in a further search, for forms with fewer hydrogen bonds, whose softer vibrations lower the free energy. ", "cluster": {"centre": "Zr6", "centre's_charge": 2.07, "centre's_neighbours": [{"atoms": "Zr6–O5", "group": "O(Si), which leaves", "length_ang": 1.943, "bond_order": 0.9, "charge": -0.92, "hydrogen_bonds_accepted": 0}, {"atoms": "Zr6–F7", "group": "F", "length_ang": 1.943, "bond_order": 0.76, "charge": -0.54, "hydrogen_bonds_accepted": 0, "angle_from_the_leaving_atom": 109}, {"atoms": "Zr6–F8", "group": "F", "length_ang": 1.942, "bond_order": 0.76, "charge": -0.54, "hydrogen_bonds_accepted": 0, "angle_from_the_leaving_atom": 109}, {"atoms": "Zr6–F9", "group": "F", "length_ang": 1.942, "bond_order": 0.76, "charge": -0.54, "hydrogen_bonds_accepted": 0, "angle_from_the_leaving_atom": 109}], "highest_filled_eV": -11.41, "lowest_empty_eV": 0.428}, "etchant_with_its_waters": {"molecules": "HF₂⁻ + 3 H₂O", "highest_filled_eV": -11.33, "imaginary_modes_counted_as_real_per_cm": ["52i"]}}, "mechanism": "binding first: the metal takes a new group, beside its waters or in place of one, and the bond breaks afterwards", "lowest_path_found": [{"point": "the reactants' complex", "molecules": "SiZrH₇O₆F₃ + HF₂⁻ + H₂O", "free_energy_at_25_C_kJ_per_mol": {"ωB97M-V": -79.1, "PBE0-D3(BJ)": -70.0, "r²SCAN-D4": -84.8, "LC-ωPBE-D3(BJ)": -69.8, "ωB97M-V in C-PCM": -124.2}, "energy_without_thermal_terms_by_ωB97M-V_kJ_per_mol": -162.5, "centre": "Zr6", "centre's_charge": 1.85, "centre's_neighbours": [{"atoms": "Zr6–O5", "group": "O(Si), which leaves", "length_ang": 2.001, "bond_order": 0.77, "charge": -0.96, "hydrogen_bonds_accepted": 0}, {"atoms": "Zr6–F7", "group": "F", "length_ang": 1.984, "bond_order": 0.69, "charge": -0.58, "hydrogen_bonds_accepted": 0, "angle_from_the_leaving_atom": 98}, {"atoms": "Zr6–F8", "group": "F", "length_ang": 2.014, "bond_order": 0.62, "charge": -0.61, "hydrogen_bonds_accepted": 0, "angle_from_the_leaving_atom": 161}, {"atoms": "Zr6–F9", "group": "F", "length_ang": 1.984, "bond_order": 0.69, "charge": -0.58, "hydrogen_bonds_accepted": 0, "angle_from_the_leaving_atom": 99}, {"atoms": "Zr6–O12", "group": "OH₂", "length_ang": 2.256, "bond_order": 0.35, "charge": -0.73, "hydrogen_bonds_accepted": 0, "angle_from_the_leaving_atom": 85}, {"atoms": "Zr6–O14", "group": "OH₂", "length_ang": 2.264, "bond_order": 0.35, "charge": -0.72, "hydrogen_bonds_accepted": 0, "angle_from_the_leaving_atom": 85}]}, {"point": "saddle 1", "what": "Between the two ends of its descents, Zr6–F10 forms and H18 moves from F10 to F11.", "unstable_mode_per_cm": "116i", "that_mode_mostly_changes": ["Zr6–F10"], "free_energy_at_25_C_kJ_per_mol": {"ωB97M-V": -46.5, "PBE0-D3(BJ)": -31.7, "r²SCAN-D4": -53.9, "LC-ωPBE-D3(BJ)": -33.6, "ωB97M-V in C-PCM": -93.2}, "energy_without_thermal_terms_by_ωB97M-V_kJ_per_mol": -135.5, "centre": "Zr6", "centre's_charge": 1.86, "centre's_neighbours": [{"atoms": "Zr6–O5", "group": "O(Si), which leaves", "length_ang": 2.01, "bond_order": 0.74, "charge": -0.97, "hydrogen_bonds_accepted": 0}, {"atoms": "Zr6–F7", "group": "F", "length_ang": 1.995, "bond_order": 0.65, "charge": -0.59, "hydrogen_bonds_accepted": 0, "angle_from_the_leaving_atom": 152}, {"atoms": "Zr6–F8", "group": "F", "length_ang": 1.985, "bond_order": 0.69, "charge": -0.58, "hydrogen_bonds_accepted": 0, "angle_from_the_leaving_atom": 99}, {"atoms": "Zr6–F9", "group": "F", "length_ang": 1.992, "bond_order": 0.68, "charge": -0.58, "hydrogen_bonds_accepted": 0, "angle_from_the_leaving_atom": 102}, {"atoms": "Zr6–F10", "group": "FH", "length_ang": 2.921, "bond_order": 0.08, "charge": -0.58, "hydrogen_bonds_accepted": 0, "angle_from_the_leaving_atom": 80}, {"atoms": "Zr6–O12", "group": "OH₂", "length_ang": 2.338, "bond_order": 0.3, "charge": -0.72, "hydrogen_bonds_accepted": 0, "angle_from_the_leaving_atom": 84}, {"atoms": "Zr6–O14", "group": "OH₂", "length_ang": 2.299, "bond_order": 0.32, "charge": -0.73, "hydrogen_bonds_accepted": 0, "angle_from_the_leaving_atom": 86}], "other_changing_bonds": [{"atoms": "F10–H18", "length_ang": 1.067, "bond_order": 0.48}, {"atoms": "F11–H18", "length_ang": 1.233, "bond_order": 0.33}]}, {"point": "intermediate 1", "what": "an intermediate with the bond whole, and a new group other than water on the metal", "molecules": "SiZrH₅O₅F₄⁻ + HF + 2 H₂O", "free_energy_at_25_C_kJ_per_mol": {"ωB97M-V": -93.7, "PBE0-D3(BJ)": -84.7, "r²SCAN-D4": -100.7, "LC-ωPBE-D3(BJ)": -85.0, "ωB97M-V in C-PCM": -143.4}, "energy_without_thermal_terms_by_ωB97M-V_kJ_per_mol": -179.6, "centre": "Zr6", "centre's_charge": 1.85, "centre's_neighbours": [{"atoms": "Zr6–O5", "group": "O(Si), which leaves", "length_ang": 2.031, "bond_order": 0.7, "charge": -0.98, "hydrogen_bonds_accepted": 0}, {"atoms": "Zr6–F7", "group": "F", "length_ang": 2.062, "bond_order": 0.52, "charge": -0.6, "hydrogen_bonds_accepted": 1, "angle_from_the_leaving_atom": 90}, {"atoms": "Zr6–F8", "group": "F", "length_ang": 2.019, "bond_order": 0.61, "charge": -0.62, "hydrogen_bonds_accepted": 0, "angle_from_the_leaving_atom": 165}, {"atoms": "Zr6–F9", "group": "F", "length_ang": 1.99, "bond_order": 0.68, "charge": -0.58, "hydrogen_bonds_accepted": 0, "angle_from_the_leaving_atom": 99}, {"atoms": "Zr6–F10", "group": "F", "length_ang": 2.01, "bond_order": 0.63, "charge": -0.61, "hydrogen_bonds_accepted": 0, "angle_from_the_leaving_atom": 92}, {"atoms": "Zr6–O12", "group": "OH₂", "length_ang": 2.275, "bond_order": 0.34, "charge": -0.72, "hydrogen_bonds_accepted": 0, "angle_from_the_leaving_atom": 84}]}, {"point": "saddle 2", "what": "Between the two ends of its descents, Zr6–F11 forms and H18 moves from F11 to O14.", "unstable_mode_per_cm": "91i", "that_mode_mostly_changes": ["Zr6–F11"], "free_energy_at_25_C_kJ_per_mol": {"ωB97M-V": -58.5, "PBE0-D3(BJ)": -39.3, "r²SCAN-D4": -62.9, "LC-ωPBE-D3(BJ)": -42.2, "ωB97M-V in C-PCM": -105.1}, "energy_without_thermal_terms_by_ωB97M-V_kJ_per_mol": -149.0, "centre": "Zr6", "centre's_charge": 1.85, "centre's_neighbours": [{"atoms": "Zr6–O5", "group": "O(Si), which leaves", "length_ang": 2.044, "bond_order": 0.67, "charge": -0.99, "hydrogen_bonds_accepted": 0}, {"atoms": "Zr6–F7", "group": "F", "length_ang": 2.054, "bond_order": 0.52, "charge": -0.6, "hydrogen_bonds_accepted": 1, "angle_from_the_leaving_atom": 91}, {"atoms": "Zr6–F8", "group": "F", "length_ang": 1.99, "bond_order": 0.67, "charge": -0.59, "hydrogen_bonds_accepted": 0, "angle_from_the_leaving_atom": 98}, {"atoms": "Zr6–F9", "group": "F", "length_ang": 2.029, "bond_order": 0.6, "charge": -0.62, "hydrogen_bonds_accepted": 0, "angle_from_the_leaving_atom": 173}, {"atoms": "Zr6–F10", "group": "F", "length_ang": 2.008, "bond_order": 0.63, "charge": -0.61, "hydrogen_bonds_accepted": 0, "angle_from_the_leaving_atom": 91}, {"atoms": "Zr6–F11", "group": "FH", "length_ang": 2.812, "bond_order": 0.1, "charge": -0.55, "hydrogen_bonds_accepted": 0, "angle_from_the_leaving_atom": 76}, {"atoms": "Zr6–O12", "group": "OH₂", "length_ang": 2.361, "bond_order": 0.27, "charge": -0.71, "hydrogen_bonds_accepted": 0, "angle_from_the_leaving_atom": 87}], "other_changing_bonds": [{"atoms": "F11–H18", "length_ang": 1.019, "bond_order": 0.55}, {"atoms": "O14–H18", "length_ang": 1.406, "bond_order": 0.27}]}, {"point": "intermediate 2", "what": "an intermediate with the bond whole, and a new group other than water on the metal", "molecules": "SiZrH₃O₄F₅²⁻ + H₃O⁺ + 2 H₂O", "free_energy_at_25_C_kJ_per_mol": {"ωB97M-V": -101.5, "PBE0-D3(BJ)": -91.9, "r²SCAN-D4": -109.8, "LC-ωPBE-D3(BJ)": -92.4, "ωB97M-V in C-PCM": -147.7}, "energy_without_thermal_terms_by_ωB97M-V_kJ_per_mol": -193.9, "centre": "Zr6", "centre's_charge": 1.84, "centre's_neighbours": [{"atoms": "Zr6–O5", "group": "O(Si), which leaves", "length_ang": 2.055, "bond_order": 0.65, "charge": -0.99, "hydrogen_bonds_accepted": 0}, {"atoms": "Zr6–F7", "group": "F", "length_ang": 2.009, "bond_order": 0.63, "charge": -0.61, "hydrogen_bonds_accepted": 0, "angle_from_the_leaving_atom": 93}, {"atoms": "Zr6–F8", "group": "F", "length_ang": 2.029, "bond_order": 0.6, "charge": -0.63, "hydrogen_bonds_accepted": 0, "angle_from_the_leaving_atom": 176}, {"atoms": "Zr6–F9", "group": "F", "length_ang": 2.065, "bond_order": 0.52, "charge": -0.61, "hydrogen_bonds_accepted": 1, "angle_from_the_leaving_atom": 90}, {"atoms": "Zr6–F10", "group": "F", "length_ang": 2.015, "bond_order": 0.62, "charge": -0.62, "hydrogen_bonds_accepted": 0, "angle_from_the_leaving_atom": 92}, {"atoms": "Zr6–F11", "group": "F", "length_ang": 2.094, "bond_order": 0.47, "charge": -0.6, "hydrogen_bonds_accepted": 1, "angle_from_the_leaving_atom": 89}]}, {"point": "saddle 3", "what": "Between the two ends of its descents, H24 moves from O14 to O5.", "unstable_mode_per_cm": "317i", "that_mode_mostly_changes": ["O14–H24", "O5–H24"], "free_energy_at_25_C_kJ_per_mol": {"ωB97M-V": -114.6, "PBE0-D3(BJ)": -102.7, "r²SCAN-D4": -124.2, "LC-ωPBE-D3(BJ)": -105.0, "ωB97M-V in C-PCM": -159.7}, "energy_without_thermal_terms_by_ωB97M-V_kJ_per_mol": -194.5, "note": "By ωB97M-V, with the thermal terms, it lies under a neighbouring minimum, and so is no barrier from that side.", "centre": "Zr6", "centre's_charge": 1.89, "centre's_neighbours": [{"atoms": "Zr6–O5", "group": "OH(Si), which leaves", "length_ang": 2.239, "bond_order": 0.37, "charge": -0.92, "hydrogen_bonds_accepted": 0}, {"atoms": "Zr6–F7", "group": "F", "length_ang": 2.023, "bond_order": 0.59, "charge": -0.58, "hydrogen_bonds_accepted": 1, "angle_from_the_leaving_atom": 89}, {"atoms": "Zr6–F8", "group": "F", "length_ang": 1.979, "bond_order": 0.7, "charge": -0.57, "hydrogen_bonds_accepted": 0, "angle_from_the_leaving_atom": 174}, {"atoms": "Zr6–F9", "group": "F", "length_ang": 2.03, "bond_order": 0.58, "charge": -0.6, "hydrogen_bonds_accepted": 1, "angle_from_the_leaving_atom": 83}, {"atoms": "Zr6–F10", "group": "F", "length_ang": 2.03, "bond_order": 0.58, "charge": -0.6, "hydrogen_bonds_accepted": 1, "angle_from_the_leaving_atom": 82}, {"atoms": "Zr6–F11", "group": "F", "length_ang": 2.023, "bond_order": 0.59, "charge": -0.58, "hydrogen_bonds_accepted": 1, "angle_from_the_leaving_atom": 89}], "other_changing_bonds": [{"atoms": "O5–H24", "length_ang": 1.146, "bond_order": 0.47}, {"atoms": "O14–H24", "length_ang": 1.28, "bond_order": 0.35}]}, {"point": "intermediate 3", "what": "an intermediate with the bond whole, and a new group other than water on the metal", "molecules": "SiZrH₄O₄F₅⁻ + 3 H₂O", "free_energy_at_25_C_kJ_per_mol": {"ωB97M-V": -111.8, "PBE0-D3(BJ)": -97.6, "r²SCAN-D4": -118.1, "LC-ωPBE-D3(BJ)": -100.3, "ωB97M-V in C-PCM": -158.3}, "energy_without_thermal_terms_by_ωB97M-V_kJ_per_mol": -203.7, "centre": "Zr6", "centre's_charge": 1.9, "centre's_neighbours": [{"atoms": "Zr6–O5", "group": "OH(Si), which leaves", "length_ang": 2.3, "bond_order": 0.31, "charge": -0.88, "hydrogen_bonds_accepted": 0}, {"atoms": "Zr6–F7", "group": "F", "length_ang": 1.972, "bond_order": 0.72, "charge": -0.56, "hydrogen_bonds_accepted": 0, "angle_from_the_leaving_atom": 176}, {"atoms": "Zr6–F8", "group": "F", "length_ang": 1.994, "bond_order": 0.66, "charge": -0.6, "hydrogen_bonds_accepted": 0, "angle_from_the_leaving_atom": 85}, {"atoms": "Zr6–F9", "group": "F", "length_ang": 2.038, "bond_order": 0.56, "charge": -0.59, "hydrogen_bonds_accepted": 1, "angle_from_the_leaving_atom": 84}, {"atoms": "Zr6–F10", "group": "F", "length_ang": 2.016, "bond_order": 0.61, "charge": -0.58, "hydrogen_bonds_accepted": 1, "angle_from_the_leaving_atom": 89}, {"atoms": "Zr6–F11", "group": "F", "length_ang": 2.035, "bond_order": 0.57, "charge": -0.59, "hydrogen_bonds_accepted": 1, "angle_from_the_leaving_atom": 82}]}, {"point": "saddle 4", "what": "Between the two ends of its descents, Zr6–O5 breaks.", "unstable_mode_per_cm": "69i", "that_mode_mostly_changes": ["O5–Zr6"], "free_energy_at_25_C_kJ_per_mol": {"ωB97M-V": -86.2, "PBE0-D3(BJ)": -65.0, "r²SCAN-D4": -91.4, "LC-ωPBE-D3(BJ)": -69.0, "ωB97M-V in C-PCM": -129.0}, "energy_without_thermal_terms_by_ωB97M-V_kJ_per_mol": -182.0, "centre": "Zr6", "centre's_charge": 1.89, "centre's_neighbours": [{"atoms": "Zr6–O5", "group": "OH(Si), which leaves", "length_ang": 2.769, "bond_order": 0.13, "charge": -0.9, "hydrogen_bonds_accepted": 0}, {"atoms": "Zr6–F7", "group": "F", "length_ang": 2.022, "bond_order": 0.59, "charge": -0.59, "hydrogen_bonds_accepted": 1, "angle_from_the_leaving_atom": 79}, {"atoms": "Zr6–F8", "group": "F", "length_ang": 2.025, "bond_order": 0.58, "charge": -0.58, "hydrogen_bonds_accepted": 1, "angle_from_the_leaving_atom": 76}, {"atoms": "Zr6–F9", "group": "F", "length_ang": 1.995, "bond_order": 0.68, "charge": -0.58, "hydrogen_bonds_accepted": 0, "angle_from_the_leaving_atom": 147}, {"atoms": "Zr6–F10", "group": "F", "length_ang": 2.051, "bond_order": 0.54, "charge": -0.59, "hydrogen_bonds_accepted": 1, "angle_from_the_leaving_atom": 70}, {"atoms": "Zr6–F11", "group": "F", "length_ang": 2.012, "bond_order": 0.63, "charge": -0.61, "hydrogen_bonds_accepted": 0, "angle_from_the_leaving_atom": 133}, {"atoms": "Zr6–O12", "group": "OH₂", "length_ang": 2.34, "bond_order": 0.29, "charge": -0.71, "hydrogen_bonds_accepted": 0, "angle_from_the_leaving_atom": 61}]}, {"point": "the products' complex", "molecules": "ZrH₂OF₅⁻ + SiH₄O₄ + 2 H₂O", "free_energy_at_25_C_kJ_per_mol": {"ωB97M-V": -121.4, "PBE0-D3(BJ)": -105.2, "r²SCAN-D4": -124.9, "LC-ωPBE-D3(BJ)": -108.4, "ωB97M-V in C-PCM": -164.7}, "energy_without_thermal_terms_by_ωB97M-V_kJ_per_mol": -209.5, "centre": "Zr6", "centre's_charge": 1.9, "centre's_neighbours": [{"atoms": "Zr6–O5", "group": "OH(Si), which leaves", "length_ang": 4.185, "bond_order": 0, "charge": -0.91, "hydrogen_bonds_accepted": 1}, {"atoms": "Zr6–F7", "group": "F", "length_ang": 2.019, "bond_order": 0.6, "charge": -0.59, "hydrogen_bonds_accepted": 1}, {"atoms": "Zr6–F8", "group": "F", "length_ang": 1.979, "bond_order": 0.7, "charge": -0.57, "hydrogen_bonds_accepted": 0}, {"atoms": "Zr6–F9", "group": "F", "length_ang": 1.997, "bond_order": 0.65, "charge": -0.6, "hydrogen_bonds_accepted": 0}, {"atoms": "Zr6–F10", "group": "F", "length_ang": 2.029, "bond_order": 0.58, "charge": -0.58, "hydrogen_bonds_accepted": 1}, {"atoms": "Zr6–F11", "group": "F", "length_ang": 2.044, "bond_order": 0.55, "charge": -0.59, "hydrogen_bonds_accepted": 1}, {"atoms": "Zr6–O12", "group": "OH₂", "length_ang": 2.28, "bond_order": 0.34, "charge": -0.73, "hydrogen_bonds_accepted": 0}]}], "barrier": {"at_25_C_kJ_per_mol": {"ωB97M-V": 35.2, "PBE0-D3(BJ)": 45.3, "r²SCAN-D4": 37.8, "LC-ωPBE-D3(BJ)": 42.8, "ωB97M-V in C-PCM": 38.3}, "range_over_the_methods_kJ_per_mol": 10.1, "that_range_as_percent_of_ωB97M-V's_barrier": 29, "by_ωB97M-V_it_runs": "from intermediate 1 to saddle 2", "its_parts_by_ωB97M-V_kJ_per_mol": {"energy_in_a_vacuum": 65.8, "the_continuum": -35.2, "zero_point_energy": 2.4, "thermal_enthalpy": -0.9, "minus_T_times_entropy": 3.1}, "the_same_rise_by_the_structures'_B3LYP-D4_kJ_per_mol": 49.2, "the_same_rise_in_repeats_kJ_per_mol": {"ωB97M-V/def2-QZVPPD": 35.3, "ωB97M-V by Psi4": 35.1}}, "rates": [{"celsius": 25, "barrier_by_ωB97M-V_kJ_per_mol": 35.2, "log10_of_the_rate_per_second_with_1_mol_per_L_of_etchant": {"ωB97M-V": 6.6, "PBE0-D3(BJ)": 4.8, "r²SCAN-D4": 6.2, "LC-ωPBE-D3(BJ)": 5.3, "ωB97M-V in C-PCM": 6.1}}, {"celsius": 80, "barrier_by_ωB97M-V_kJ_per_mol": 35.4, "log10_of_the_rate_per_second_with_1_mol_per_L_of_etchant": {"ωB97M-V": 7.6, "PBE0-D3(BJ)": 6.1, "r²SCAN-D4": 7.2, "LC-ωPBE-D3(BJ)": 6.5, "ωB97M-V in C-PCM": 7.2}}], "another_path": {"mechanism": "binding first: the metal takes a new group, beside its waters or in place of one, and the bond breaks afterwards", "points": ["the reactants' complex", "saddle 1", "intermediate 1", {"point": "saddle 5", "what": "Between the two ends of its descents, H22 moves from O13 to O5.", "unstable_mode_per_cm": "614i", "that_mode_mostly_changes": ["O13–H22", "O5–H22"], "free_energy_at_25_C_kJ_per_mol": {"ωB97M-V": -82.2, "PBE0-D3(BJ)": -75.9, "r²SCAN-D4": -98.3, "LC-ωPBE-D3(BJ)": -76.7, "ωB97M-V in C-PCM": -124.8}, "energy_without_thermal_terms_by_ωB97M-V_kJ_per_mol": -162.7, "centre": "Zr6", "centre's_charge": 1.89, "centre's_neighbours": [{"atoms": "Zr6–O5", "group": "OH(Si), which leaves", "length_ang": 2.196, "bond_order": 0.43, "charge": -0.93, "hydrogen_bonds_accepted": 0}, {"atoms": "Zr6–F7", "group": "F", "length_ang": 1.978, "bond_order": 0.7, "charge": -0.57, "hydrogen_bonds_accepted": 0, "angle_from_the_leaving_atom": 97}, {"atoms": "Zr6–F8", "group": "F", "length_ang": 1.978, "bond_order": 0.71, "charge": -0.57, "hydrogen_bonds_accepted": 0, "angle_from_the_leaving_atom": 166}, {"atoms": "Zr6–F9", "group": "F", "length_ang": 2.029, "bond_order": 0.58, "charge": -0.59, "hydrogen_bonds_accepted": 1, "angle_from_the_leaving_atom": 84}, {"atoms": "Zr6–F10", "group": "F", "length_ang": 2.012, "bond_order": 0.62, "charge": -0.59, "hydrogen_bonds_accepted": 1, "angle_from_the_leaving_atom": 86}, {"atoms": "Zr6–O12", "group": "OH₂", "length_ang": 2.226, "bond_order": 0.38, "charge": -0.74, "hydrogen_bonds_accepted": 0, "angle_from_the_leaving_atom": 82}], "other_changing_bonds": [{"atoms": "O5–H22", "length_ang": 1.197, "bond_order": 0.42}, {"atoms": "O13–H22", "length_ang": 1.227, "bond_order": 0.4}]}, {"point": "intermediate 4", "what": "an intermediate with the bond whole, and a new group other than water on the metal", "molecules": "SiZrH₆O₅F₄ + F⁻ + 2 H₂O", "free_energy_at_25_C_kJ_per_mol": {"ωB97M-V": -85.3, "PBE0-D3(BJ)": -76.2, "r²SCAN-D4": -96.7, "LC-ωPBE-D3(BJ)": -77.8, "ωB97M-V in C-PCM": -128.2}, "energy_without_thermal_terms_by_ωB97M-V_kJ_per_mol": -168.8, "centre": "Zr6", "centre's_charge": 1.91, "centre's_neighbours": [{"atoms": "Zr6–O5", "group": "OH(Si), which leaves", "length_ang": 2.257, "bond_order": 0.35, "charge": -0.88, "hydrogen_bonds_accepted": 0}, {"atoms": "Zr6–F7", "group": "F", "length_ang": 1.975, "bond_order": 0.71, "charge": -0.57, "hydrogen_bonds_accepted": 0, "angle_from_the_leaving_atom": 95}, {"atoms": "Zr6–F8", "group": "F", "length_ang": 1.967, "bond_order": 0.73, "charge": -0.55, "hydrogen_bonds_accepted": 0, "angle_from_the_leaving_atom": 168}, {"atoms": "Zr6–F9", "group": "F", "length_ang": 2.026, "bond_order": 0.58, "charge": -0.58, "hydrogen_bonds_accepted": 1, "angle_from_the_leaving_atom": 83}, {"atoms": "Zr6–F10", "group": "F", "length_ang": 1.999, "bond_order": 0.64, "charge": -0.58, "hydrogen_bonds_accepted": 1, "angle_from_the_leaving_atom": 84}, {"atoms": "Zr6–O12", "group": "OH₂", "length_ang": 2.225, "bond_order": 0.39, "charge": -0.74, "hydrogen_bonds_accepted": 0, "angle_from_the_leaving_atom": 82}]}, {"point": "saddle 6", "what": "Between the two ends of its descents, Zr6–O5 breaks.", "unstable_mode_per_cm": "91i", "that_mode_mostly_changes": ["O5–Zr6"], "free_energy_at_25_C_kJ_per_mol": {"ωB97M-V": -57.5, "PBE0-D3(BJ)": -41.8, "r²SCAN-D4": -67.5, "LC-ωPBE-D3(BJ)": -44.9, "ωB97M-V in C-PCM": -96.6}, "energy_without_thermal_terms_by_ωB97M-V_kJ_per_mol": -154.5, "centre": "Zr6", "centre's_charge": 1.91, "centre's_neighbours": [{"atoms": "Zr6–O5", "group": "OH(Si), which leaves", "length_ang": 2.935, "bond_order": 0.1, "charge": -0.9, "hydrogen_bonds_accepted": 1}, {"atoms": "Zr6–F7", "group": "F", "length_ang": 2.009, "bond_order": 0.6, "charge": -0.57, "hydrogen_bonds_accepted": 1, "angle_from_the_leaving_atom": 73}, {"atoms": "Zr6–F8", "group": "F", "length_ang": 1.983, "bond_order": 0.7, "charge": -0.57, "hydrogen_bonds_accepted": 0, "angle_from_the_leaving_atom": 143}, {"atoms": "Zr6–F9", "group": "F", "length_ang": 2.0, "bond_order": 0.63, "charge": -0.58, "hydrogen_bonds_accepted": 1, "angle_from_the_leaving_atom": 78}, {"atoms": "Zr6–F11", "group": "F", "length_ang": 1.982, "bond_order": 0.7, "charge": -0.57, "hydrogen_bonds_accepted": 0, "angle_from_the_leaving_atom": 134}, {"atoms": "Zr6–O12", "group": "OH₂", "length_ang": 2.241, "bond_order": 0.38, "charge": -0.73, "hydrogen_bonds_accepted": 0, "angle_from_the_leaving_atom": 69}, {"atoms": "Zr6–O14", "group": "OH₂", "length_ang": 2.32, "bond_order": 0.31, "charge": -0.71, "hydrogen_bonds_accepted": 0, "angle_from_the_leaving_atom": 58}]}, "the products' complex"], "barrier_at_25_C_kJ_per_mol": {"ωB97M-V": 36.2, "PBE0-D3(BJ)": 42.8, "r²SCAN-D4": 33.2, "LC-ωPBE-D3(BJ)": 40.0, "ωB97M-V in C-PCM": 46.8}}, "net_reaction": {"about": "That bond's reaction with the neutral reagent, between separate molecules in the continuum with no explicit water, each at 1 mol/L but for water, which is pure. Against eight measured equilibria, ωB97M-V's net reactions are 28 kJ/mol (109%) too favourable for the four in which HF replaces a borate's OH, and 6 (47%) off on average for the rest. Against the NBS tables (Wagman et al., J. Phys. Chem. Ref. Data 11, Suppl. 2, 1982), ωB97M-V in SMD hydrates a lone HF 14 kJ/mol (43%) too weakly, and a water 4 kJ/mol (16%) too strongly, which by itself makes the side with HF too high.", "smiles": "F + O[Si](O)(O)[O][Zr]([F])([F])[F] >> O[Si](O)(O)O + [F][Zr]([F])([F])[F]", "free_energy_at_25_C_kJ_per_mol": {"ωB97M-V": -38.8, "PBE0-D3(BJ)": -36.8, "r²SCAN-D4": -42.7, "LC-ωPBE-D3(BJ)": -39.8, "CCSD(T)": -34.6, "ωB97M-V in C-PCM": -31.5}, "energy_without_thermal_terms_by_ωB97M-V_kJ_per_mol": -25.9}, "other_saddles_or_held_points": {"about": "These are the structures' own B3LYP-D4 energies, with no thermal terms, above the reactants' complex. None is on the paths above.", "list": [{"between": ["intermediate 3", "intermediate 1"], "is_a_saddle": true, "energy_kJ_per_mol": 36.1, "changing_bonds_ang": ["Zr–F 2.54", "F–H 1.07", "O–H 1.30"]}]}, "starts_in_the_search": 9935, "series": ["MF₃–OSi(OH)₃, in which what changes is the element M", "ZrF₃–OSi(OH)₃ with each etchant"], "structures_ang": {"the separate cluster": ["O -0.455 2.127 -0.465", "Si -0.181 0.593 -0.975", "O -1.455 -0.042 -1.780", "O 1.003 0.496 -2.099", "O 0.182 -0.232 0.372", "Zr 0.445 -1.350 1.939", "F 2.032 -2.439 1.675", "F 0.681 -0.204 3.490", "F -1.121 -2.474 2.174", "H -0.705 2.794 -1.123", "H -2.318 -0.069 -1.340", "H 1.893 0.799 -1.866"], "the reactants' complex": ["O -1.374 1.705 1.589", "Si -0.774 2.029 0.096", "O -1.814 1.629 -1.105", "O -0.686 3.666 -0.041", "O 0.651 1.296 -0.101", "Zr 2.275 0.142 -0.294", "F 3.021 0.971 -1.934", "F 3.458 -1.485 -0.389", "F 3.487 1.127 0.930", "F -0.983 -0.824 2.264", "F -2.317 -2.089 0.855", "O 1.440 -0.995 1.467", "O -1.672 -1.069 -1.536", "O 0.971 -1.158 -1.611", "H -1.251 0.779 1.913", "H -1.841 0.672 -1.343", "H -0.229 4.152 0.660", "H -1.721 -1.525 1.506", "H 0.493 -0.931 1.794", "H 1.768 -1.879 1.690", "H -1.979 -1.507 -0.707", "H -2.139 -1.505 -2.265", "H -0.030 -1.143 -1.604", "H 1.245 -2.061 -1.834"], "saddle 1": ["O -2.535 -0.651 -0.593", "Si -1.735 0.713 -0.183", "O -2.787 1.663 0.651", "O -1.313 1.613 -1.506", "O -0.371 0.411 0.601", "Zr 1.365 -0.312 1.313", "F 2.901 -1.585 1.266", "F 2.231 1.412 1.782", "F 1.006 -0.396 3.271", "F 1.078 -1.935 -1.099", "F -1.013 -2.800 -0.715", "O 0.131 -2.276 1.610", "O 1.242 2.614 -1.616", "O 2.291 0.358 -0.682", "H -2.006 -1.484 -0.682", "H -3.303 1.254 1.361", "H -2.010 1.961 -2.081", "H 0.101 -2.353 -0.998", "H -0.438 -2.254 2.395", "H -0.438 -2.573 0.857", "H 0.290 2.357 -1.598", "H 1.321 3.340 -0.978", "H 2.048 -0.309 -1.349", "H 1.944 1.233 -1.027"], "intermediate 1": ["O -1.313 1.867 2.777", "Si -0.711 0.754 1.727", "O -1.650 -0.620 1.766", "O 0.780 0.468 2.329", "O -0.720 1.217 0.197", "Zr -0.507 1.591 -1.788", "F -1.080 -0.341 -2.227", "F 0.183 1.726 -3.680", "F -2.356 2.211 -2.181", "F 0.146 3.462 -1.454", "F 0.907 -3.114 -0.062", "O 1.602 0.796 -1.480", "O -1.259 -2.212 -0.395", "O 2.255 -0.878 0.481", "H -2.229 2.156 2.656", "H -1.763 -1.076 2.614", "H 1.389 -0.039 1.739", "H -1.473 -1.685 0.417", "H 2.161 0.607 -2.250", "H 1.875 0.165 -0.754", "H -1.209 -1.541 -1.125", "H -0.075 -2.714 -0.220", "H 1.844 -1.759 0.299", "H 3.202 -1.040 0.612"], "saddle 2": ["O -1.932 -0.122 -1.296", "Si -1.575 -1.072 -0.010", "O -2.320 -0.492 1.362", "O -2.225 -2.516 -0.449", "O -0.018 -1.121 0.351", "Zr 1.993 -0.801 0.177", "F 1.684 1.138 -0.426", "F 2.541 -1.409 1.991", "F 3.940 -0.378 -0.206", "F 2.281 -2.688 -0.447", "F 1.219 0.919 2.263", "O 1.677 -0.822 -2.163", "O -0.663 2.265 -0.800", "O -0.976 1.879 1.894", "H -1.555 0.789 -1.253", "H -3.287 -0.418 1.350", "H -2.131 -3.262 0.161", "H 0.302 1.335 2.107", "H 2.086 -1.546 -2.663", "H 1.865 -0.004 -2.651", "H 0.272 1.945 -0.756", "H -0.658 3.066 -1.346", "H -1.570 1.094 1.842", "H -0.950 2.220 0.967"], "intermediate 2": ["O 2.270 1.325 -2.502", "Si 1.361 0.520 -1.395", "O 1.045 -0.961 -2.017", "O 2.350 0.405 -0.056", "O 0.052 1.283 -0.904", "Zr -1.717 1.901 -0.059", "F -2.545 2.325 -1.840", "F -3.438 2.406 0.889", "F -2.437 -0.032 -0.163", "F -1.039 3.785 0.164", "F -0.952 1.422 1.830", "O -0.922 -2.142 -0.543", "O 0.309 -2.408 1.846", "O 1.069 -0.023 2.171", "H 1.945 1.378 -3.413", "H 0.336 -1.474 -1.555", "H 3.201 -0.052 -0.141", "H 0.743 -1.011 2.084", "H -1.433 -2.882 -0.904", "H -1.564 -1.396 -0.422", "H -0.330 -2.702 2.515", "H -0.189 -2.394 0.985", "H 0.249 0.572 2.078", "H 1.637 0.156 1.352"], "saddle 3": ["O 2.574 0.171 2.002", "Si 2.215 -0.416 0.525", "O 3.195 0.404 -0.496", "O 2.479 -2.033 0.512", "O 0.651 -0.154 0.080", "Zr -0.274 -0.707 -1.883", "F -1.876 -1.419 -0.875", "F -0.916 -1.266 -3.670", "F 0.712 -2.451 -1.556", "F 1.456 0.066 -2.610", "F -1.133 1.123 -1.949", "O -2.900 -0.767 1.530", "O -1.645 2.935 -0.014", "O -0.850 0.962 1.624", "H 2.296 -0.321 2.788", "H 2.838 0.458 -1.406", "H 1.955 -2.503 -0.168", "H -1.168 1.762 1.120", "H -1.459 2.382 -0.806", "H -2.831 -1.513 2.145", "H -2.604 -1.119 0.661", "H -1.023 3.677 -0.070", "H -1.640 0.357 1.698", "H -0.052 0.372 0.816"], "intermediate 3": ["O 2.130 0.719 -1.100", "Si 1.971 -0.570 -0.129", "O 2.655 -0.378 1.335", "O 2.680 -1.778 -0.970", "O 0.358 -0.888 0.148", "Zr -1.069 -0.510 1.912", "F -2.176 -0.183 3.511", "F -1.432 -2.469 1.825", "F -0.466 1.425 1.700", "F -2.547 -0.123 0.597", "F 0.630 -0.812 2.990", "O 0.152 2.499 -0.673", "O -0.809 -1.239 -2.103", "O -2.054 1.152 -1.791", "H 1.472 1.455 -0.986", "H 2.069 -0.524 2.112", "H 2.848 -2.618 -0.518", "H -0.091 2.270 0.254", "H -1.485 -1.934 -2.110", "H 0.316 3.454 -0.682", "H -1.308 -0.380 -2.141", "H -0.157 -1.097 -0.719", "H -1.299 1.722 -1.523", "H -2.390 0.809 -0.938"], "saddle 4": ["O -0.933 2.611 0.424", "Si -0.206 1.896 -0.846", "O -0.942 2.535 -2.165", "O 1.387 2.207 -0.985", "O -0.453 0.275 -0.682", "Zr -0.963 -1.168 1.627", "F -0.067 -2.575 0.483", "F -1.801 0.641 1.979", "F -0.572 -1.411 3.567", "F 0.912 -0.341 1.718", "F -2.344 -2.552 2.100", "O -2.596 -1.096 -0.048", "O 1.336 -1.465 -1.593", "O 2.873 0.208 0.061", "H -1.293 2.003 1.108", "H -0.506 2.432 -3.024", "H 2.025 1.560 -0.587", "H -2.950 -1.944 -0.361", "H 2.093 -1.025 -1.152", "H -2.206 -0.639 -0.817", "H 0.999 -2.091 -0.920", "H 3.753 0.304 0.457", "H 0.197 -0.337 -1.139", "H 2.257 -0.030 0.796"], "the products' complex": ["O 2.736 1.025 1.072", "Si 2.267 -0.539 1.014", "O 2.345 -1.203 -0.476", "O 3.318 -1.431 1.892", "O 0.727 -0.591 1.584", "Zr -0.484 1.891 -1.560", "F -2.168 0.967 -2.181", "F 0.122 2.594 -3.308", "F -1.506 3.551 -1.125", "F 1.111 2.519 -0.475", "F 0.515 0.136 -1.872", "O -1.094 1.084 0.482", "O -2.967 -0.759 -0.208", "O -0.980 -2.464 0.779", "H 2.189 1.664 0.561", "H 1.707 -0.812 -1.117", "H 3.429 -1.234 2.834", "H -0.627 -3.015 0.063", "H -1.868 0.469 0.436", "H -0.395 0.573 0.969", "H -3.904 -0.801 0.035", "H -2.927 -0.322 -1.083", "H 0.150 -1.366 1.319", "H -1.698 -1.933 0.365"], "saddle 5": ["O 1.284 1.052 -2.649", "Si 1.483 0.929 -1.030", "O 0.980 2.228 -0.199", "O 3.087 0.832 -0.714", "O 0.666 -0.413 -0.513", "Zr -1.039 -1.610 -1.211", "F 0.004 -3.007 -2.145", "F -2.828 -2.323 -1.662", "F -0.946 -0.416 -2.849", "F -0.862 -2.593 0.536", "F -1.260 1.943 0.994", "O -2.203 -0.021 -0.172", "O 1.031 -1.076 1.787", "O -0.221 0.801 3.081", "H 0.468 0.626 -2.988", "H 0.089 2.167 0.261", "H 3.623 0.221 -1.242", "H -0.637 1.300 2.323", "H -1.832 0.805 0.316", "H -3.167 0.059 -0.229", "H 0.440 -1.854 1.816", "H 0.889 -0.717 0.623", "H 0.373 1.432 3.515", "H 0.576 -0.363 2.351"], "intermediate 4": ["O 1.261 1.000 -2.662", "Si 1.510 0.913 -1.054", "O 1.021 2.200 -0.206", "O 3.112 0.793 -0.764", "O 0.684 -0.439 -0.515", "Zr -1.084 -1.659 -1.203", "F 0.005 -2.990 -2.176", "F -2.848 -2.413 -1.642", "F -0.994 -0.408 -2.794", "F -0.819 -2.614 0.533", "F -1.245 1.949 0.908", "O -2.213 -0.074 -0.125", "O 1.075 -1.056 1.903", "O -0.270 0.927 3.111", "H 0.425 0.591 -2.974", "H 0.112 2.155 0.227", "H 3.637 0.180 -1.301", "H -0.655 1.377 2.312", "H -1.822 0.778 0.304", "H -3.167 0.052 -0.238", "H 0.477 -1.824 1.929", "H 0.884 -0.682 0.486", "H 0.309 1.585 3.524", "H 0.604 -0.341 2.417"], "saddle 6": ["O 0.998 1.239 3.223", "Si 0.938 0.198 1.956", "O 0.276 -1.199 2.486", "O 2.477 0.087 1.455", "O -0.028 0.713 0.723", "Zr -1.514 -0.979 -1.159", "F -1.475 -1.959 0.595", "F -1.384 -2.618 -2.267", "F -1.094 0.614 -2.292", "F 2.678 0.080 -1.095", "F -3.397 -1.032 -1.773", "O 0.687 -1.378 -1.301", "O 1.020 2.123 -1.264", "O -2.590 0.538 0.228", "H 0.221 1.291 3.800", "H -0.358 -1.629 1.872", "H 2.637 0.059 0.463", "H 0.940 -2.178 -1.786", "H 0.357 1.359 0.059", "H 1.513 -0.770 -1.245", "H 1.744 1.448 -1.322", "H 0.330 1.780 -1.864", "H -1.851 0.982 0.698", "H -3.127 1.232 -0.188"]}, "run_times": ["search by a learned potential (OrbMol-v2) plus a model of solvation (24 atoms): 468 s on 32 vCPUs (AMD EPYC).", "convergence of saddles, with the descents to their ends, by B3LYP-D4 in C-PCM water, in PySCF, 13 runs (24 atoms): 431 to 1,779 s each on 8 vCPUs (AMD EPYC, Intel Xeon).", "relaxation of the lowest candidates by B3LYP-D4 in C-PCM water, in PySCF, 8 runs (12 to 24 atoms): 90 to 1,001 s each on 8 vCPUs (AMD EPYC, Intel Xeon).", "search by a learned potential (OrbMol-v2) plus a model of solvation, 5 runs (12 to 24 atoms): 111 to 2,693 s each on 16 vCPUs (AMD EPYC).", "vibrations by B3LYP-D4 in C-PCM water, in PySCF, 16 runs (12 to 24 atoms): 112 to 2,049 s each on 16 vCPUs (AMD EPYC, Intel Xeon).", "def2-TZVPD single points in PySCF, in four functionals in SMD water, and in ωB97M-V also in C-PCM and a vacuum, 19 runs (24 atoms): 471 to 1,066 s each on 8 vCPUs (AMD EPYC, Intel Xeon).", "relaxation of the lowest candidates by B3LYP-D4 in C-PCM water, in PySCF, 7 runs (2 to 12 atoms): 12 to 130 s each on 4 vCPUs (AMD EPYC, Intel Xeon).", "vibrations by B3LYP-D4 in C-PCM water, in PySCF, 6 runs (2 to 12 atoms): 7 to 189 s each on 4 vCPUs (AMD EPYC, Intel Xeon).", "def2-TZVPD single points in PySCF, in four functionals in SMD water, and in ωB97M-V also in C-PCM and a vacuum, 6 runs (2 to 12 atoms): 11 to 399 s each on 4 vCPUs (AMD EPYC, Intel Xeon).", "search by a learned potential (OrbMol-v2) plus a model of solvation, 3 runs (2 to 9 atoms): 11 to 208 s each on 4 vCPUs (AMD EPYC).", "ωB97M-V/def2-QZVPPD single point in SMD water, in PySCF, 12 runs (24 atoms): 268 to 507 s each on 16 vCPUs (AMD EPYC, Intel Xeon).", "ωB97M-V/def2-QZVPPD single point in SMD water, in PySCF, 2 runs (12 atoms): 67 to 202 s each on 4 vCPUs (AMD EPYC, Intel Xeon)."]}